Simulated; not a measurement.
{"formula": "Zr2FePtBi2", "space_group": "I-42d", "property": "large polarons", "method": {"name": "r²SCAN, by Fröhlich's model and Feynman's solution of it, from the band masses, the Born charges and the vibrations at Γ", "program": "dft", "known_error": "In our tests on six simple semiconductors and halides, the electrons' coupling lay within 20% of the value that follows from measurements in five (listed by Devreese, arXiv:cond-mat/0004497) and was half of it in CuCl (whose measured phonon we took from memory), and holes, edges of d or f bands and compounds of Pb, Bi or Po weren't tested."}, "notes": ["Spin–orbit coupling is left out. Where an edge is made of the levels of Pt or Bi, other than s levels, it can change that carrier's mass severalfold, and the other values change with the mass.", "Masses are in electron masses, at the polar phonons' energy from each band edge, and α is the Fröhlich coupling. The model leaves out short-range forces, which can trap a carrier whatever its α.", "Here k is in the reciprocal vectors of the cell that is given.", "The remaining notes are on the crystal's structure and ground state.", "r²SCAN puts the magnetic metals Cr, Fe and Co too low in energy beside many of their compounds, so one that has been made can seem unstable, most of all where that element is among its competing phases."], "caution": "Some of these results are doubtful; see the notes after them.", "structure": {"cell": {"a": 6.374, "c": 12.62}, "sites": [["Zr", "8d", 0.2437, 0.25, 0.125], ["Fe", "4a", 0, 0, 0], ["Pt", "4b", 0, 0, 0.5], ["Bi", "8d", 0.7707, 0.25, 0.125]], "relaxed_in": "r²SCAN", "starting_structure": "a calculated one from the Open Quantum Materials Database"}, "values": {"electron_frohlich_coupling": 0.218, "electron_polaron_binding_meV": 6.2, "electron_polaron_mass_m_e": 0.35, "hole_frohlich_coupling": 0.486, "hole_polaron_binding_meV": 14, "hole_polaron_mass_m_e": 1.7, "mean_longitudinal_polar_phonon_meV": 28}, "ground_state": {"method": "r²SCAN", "program": "dft", "energy_above_hull_meV_per_atom": 71, "magnetic_order": "none"}, "notes_on_the_results": {"notes": ["ε∞ is 20.52 and ε₀ is 32.2, and 1/ε∞ − 1/ε₀, as a mean over directions, is 0.0177. The longitudinal polar modes that screen most lie between 19 and 33 meV.", "Electrons, at Γ: the conductivity mass is 0.33, and α uses ⟨√m⟩² = 0.31. Summed over the polar modes, α is 0.22, and with a mean phonon of 28 meV the length √(ħ/2mω) is 21.0 Å. The polaron is bound by 6.2 meV, and its mass is 0.35.", "Holes, at the zone-boundary point k = (0.5, 0.5, 0): the conductivity mass is 1.5, and α uses ⟨√m⟩² = 1.5, over 2 bands. Summed over the polar modes, α is 0.49, and with a mean phonon of 28 meV the length √(ħ/2mω) is 9.6 Å. The polaron is bound by 13.7 meV, and its mass is 1.7. With the band's anisotropy, the coupling adds to the polaron's mass, to first order, as α = 0.57 would in a round band. By direction and band, the masses run from about 0.66 to 4.9 or more, so one mass stands for them only roughly. Another valley at Γ, 0.12 eV further from the gap, is left out.", "Each band within 0.12 eV of an edge is calculated out to 0.4 Å⁻¹ from it, and interpolated smoothly between the calculated directions. The conductivity mass is from the carriers' mean squared speed in those bands, by Boltzmann's weights. Their kT is set to two fifths of the phonons' energy, so that a parabolic band's current would be carried at that energy.", "For the coupling and the range of masses, a band is taken as a parabola in each direction, which understates α and the polaron's mass where it flattens further out. Where it doesn't reach the phonons' energy, the parabola is fitted where it comes nearest to that, and is rough. In the coupling, a split-off band counts by its Boltzmann factor at 300 K, or is left out if it's over 0.04 eV away and flat in some direction. A polaron's mass is the conductivity mass times the factor that Feynman's whole solution gives for the ellipsoid that best fits its band.", "With so narrow a calculated gap, ε∞ and a light band's mass can be far off, and the polarons' values with them.", "The remaining notes are on the crystal's structure and ground state.", "Spin–orbit coupling narrows the gap in r²SCAN little, if at all. In our tests on such compounds of Pb, Bi or Po, that gap was typically 20 to 30% narrower than HSE06's, which may itself be too wide."]}, "run_times": {"this_property": ["r²SCAN DFPT Γ-point phonons, permittivity and Born charges with their ground state (12 atoms, 5×5×5 k-mesh, further k-points of its own for the field's response): 96 s on 16 vCPUs (Intel Xeon).", "r²SCAN single point with band energies, 4 runs (12 atoms, 5×5×5 k-mesh): from 12 s (bands at 3 k-points) to 41 s (bands at 49 k-points) on 4 vCPUs (Intel Xeon), summing to 1.9 min.", "r²SCAN single point with band energies (12 atoms, 5×5×5 k-mesh, bands at 169 k-points): 3.0 min on 4 vCPUs (Intel Xeon).", "Together these used 46 vCPU-minutes."]}}